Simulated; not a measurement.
{"formula": "Ta5GaAlSn", "space_group": "Fmmm", "property": "optical response and colour of a metal", "method": {"name": "r²SCAN", "program": "dft", "known_error": "In our tests on 21 metals, its reflectance near 633 nm missed the measured one by 4 percentage points in the median, but by 19 to 28 in copper, TiN and AuAl₂, and in an earlier test by 38 in VN."}, "notes": ["The spectrum is that of independent particles, without local fields or spin–orbit coupling. The free electrons' damping isn't calculated, but taken as 0.1 eV. The transitions between bands are smeared by 0.1 eV, and their lifetimes, which would smooth peaks and dips, are left out.", "A reflectance is a flat surface's at normal incidence, and the colour is that of its mirror reflection in daylight. They and ε are means over polarisations. The film is free-standing and has that mean ε, and the sunlight is AM1.5G. The sphere is far smaller than the wavelength, and a value for a range is a mean over photon energy.", "The lowest plasmon is taken as the first energy at which ε₁ rises through zero with an ε₂ under 2, or under 5 if that zero is sharp. The strongest peak of energy loss can lie far higher. Over 8 eV ε₁ often grazes zero, so the plasmon can be many eV wide, and another zero could have counted. Its energy hasn't been tested against measurement.", "The remaining notes are on the crystal's structure and ground state.", "r²SCAN puts grey tin, the reference for Sn, about 0.1 eV per atom too far below white tin, the metal (against the real difference in Mehl et al., arXiv:2010.07168). So a metal's formation energy can be about 0.1 eV too high for each Sn atom, as our fit to measured intermetallics also finds, with a wide scatter. That changes its energy above the hull only where elemental Sn is a competing phase."], "values": {"unscreened_plasma_energy_of_free_electrons_eV": 2.86, "least_unscreened_plasma_energy_over_polarisations_eV": 2.43, "polarisation_of_plasmon_and_onset": "along a", "lowest_plasmon_eV": 19.91, "interband_onset_eV": null, "reflectance_percent": {"450 nm": 50, "550 nm": 51, "633 nm": 52, "650 nm": 52}, "permittivity_at_633_nm": {"ε1": 5.5, "ε2": 22}, "interband_ε2": {"0.5 eV": 68, "0.75 eV": 35, "1 eV": 28, "1.25 eV": 28, "1.5 eV": 25, "2 eV": 22, "3 eV": 18, "5 eV": 10}, "colour_CIELAB": {"L*": 77, "a*": 1, "b*": 1, "C*": 1}, "sunlight_absorbed_by_an_opaque_piece_percent": 45, "daylight_through_a_10_nm_film_percent": 21, "width_of_hyperbolic_range_eV": 0.0, "absorption_of_a_small_sphere_in_water_um2_per_um3": {"400 to 700 nm": 12, "700 to 1350 nm": 4.7}, "mean_interband_ε2_from_800_to_2500_nm": 33}, "structure": {"cell": {"a": 5.167, "b": 14.589, "c": 14.82}, "sites": [["Ta", "8g", 0.2456, 0, 0], ["Ta", "16m", 0, 0.1052, 0.1704], ["Ta", "16m", 0, 0.1823, 0.3997], ["Ga", "8h", 0, 0.1643, 0], ["Al", "8f", 0.25, 0.25, 0.25], ["Sn", "8i", 0, 0, 0.3308]], "relaxed_in": "r²SCAN", "starting_structure": "a calculated one, made by putting other elements into a structure from the Materials Project or the Crystallography Open Database and relaxing it with the learned potential PET-OMat"}, "ground_state": {"method": "r²SCAN", "program": "dft", "energy_above_hull_meV_per_atom": 23, "magnetic_order": "none"}, "notes_on_the_results": {"notes": ["The free electrons' plasma energy is 2.86 eV (3.4 along a, 2.6 along b and 2.4 along c). The plasmon is given for light polarised along a, where the crystal conducts best. That polarisation's ε₁ first rises through zero at 1.06 eV, but with an ε₂ of 30 that is too damped to count as a plasmon. The lowest zero that is sharp, or has little loss, is the plasmon at 19.91 eV.", "For light polarised along a, the ε₂ of the transitions between bands is already over 1 at 0.3 eV, the lowest energy that is looked at, so no onset is given. A clear window, in which it stays under 1 just above the plasmon, is looked for only where the plasmon lies under 5 eV.", "The absorption of a small sphere of it in water has no strong, clear peak between 0.5 and 5 eV, but rises to 47 μm² per μm³ by 5 eV. The sphere's plasmon needs ε₁ near −3.5 and a small ε₂.", "From 3.06 eV to 5.24 eV, ε₁ is negative for one polarisation and positive for another, and that is the widest of several such stretches. But to count as hyperbolic it has to be larger in size than ε₂ in both, and no such range is 0.05 eV wide. Within that stretch it comes nearest at 4.00 eV, where ε is −2.6 + 14i along a, 1.1 + 12i along b and 1.8 + 13i along c."]}, "run_times": {"this_property": ["r²SCAN single point with independent-particle optics (16 atoms, 225 k-points, 230 bands, k·p interpolation between the k-points): 6.4 min on 4 vCPUs (AMD EPYC)."]}}